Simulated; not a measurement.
{"formula": "CaMnO2", "space_group": "P2_1/m", "property": "refractive index and optical absorption", "method": {"name": "r²SCAN+U by independent particles, moved to HSE06's gap, without excitons, local fields, phonons or spin–orbit coupling", "program": "dft", "known_error": "We have no test on magnets, and in our tests on 54 other crystals with direct gaps over 1.2 eV, it missed the refractive index measured below the gap by 3% on average."}, "notes": ["In a magnet one shift for all transitions is crude, and those within an ion's own shell, which colour many such crystals, are missing. Its magnetic order, with its orbitals, has less symmetry than the given structure, and so adds to any difference between polarisations. Domains, or warmth, would average that part out.", "The onsets share the error of HSE06's gap. In our tests on eight chalcogenides of divalent manganese, HSE06 missed the measured gap by 0.3 eV on average, and was about 1 eV too narrow in the one oxide.", "The remaining notes are on the crystal's structure and ground state.", "In our tests on oxides of divalent Mn or Ni, the gap in r²SCAN with a U was mostly too narrow, by up to 1.8 eV.", "r²SCAN+U can choose the wrong magnetic order, or give one to a crystal that really has none."], "caution": "The crystal's structure or ground state is in some doubt; see the notes after the results.", "structure": {"cell": {"a": 7.972, "b": 3.284, "c": 8.003, "beta": 109.94}, "sites": [["Ca", "2e", 0.0648, 0.25, 0.1868], ["Ca", "2e", 0.8017, 0.25, 0.4297], ["Mn", "2e", 0.3197, 0.25, 0.9443], ["Mn", "2e", 0.5633, 0.25, 0.6886], ["O", "2e", 0.0678, 0.25, 0.6932], ["O", "2e", 0.3255, 0.25, 0.4388], ["O", "2e", 0.5536, 0.25, 0.1794], ["O", "2e", 0.8005, 0.25, 0.936]], "relaxed_in": "r²SCAN+U (U = 1.7 eV on Mn)", "starting_structure": "a calculated one from the Materials Project"}, "values": {"refractive_index_at_long_wavelengths": 1.94, "electronic_permittivity": 3.78, "refractive_index_at_589_nm": 1.98, "refractive_index_at_589_nm_by_polarisation": {"perpendicular to the bc plane": 1.98, "at 4° from c": 1.98, "at 4° from b": 1.99}, "birefringence_at_long_wavelengths": 0.011, "birefringence_at_589_nm": 0.013, "abbe_number": 33, "onset_of_direct_absorption_at_1_per_μm_eV": 4.4, "onset_above_band_gap_eV": 0.69, "onset_of_direct_absorption_at_10_per_μm_eV": 5.41, "direct_absorption_at_589_nm_per_μm": 0, "efficiency_of_an_ideal_solar_cell_0.5_μm_thick_by_direct_absorption_percent": 0.0}, "ground_state": {"method": "r²SCAN+U", "program": "dft", "energy_above_hull_meV_per_atom": 23, "magnetic_order": "antiferromagnetic"}, "notes_on_the_results": {"notes": ["Every transition is moved up by 0.85 eV, which makes the least direct gap 4.06 eV, as in HSE06. The band gap in HSE06 is 3.71 eV, and without phonons nothing is absorbed between the two.", "The transition across r²SCAN+U's least direct gap is forbidden or nearly so: its Kane energy 2|p|²/m is under 0.01 eV. The first transition at that point whose mean Kane energy is 1 eV or more lies 1.31 eV higher.", "Direct absorption that is under 1 per μm, but can still matter in a thick piece, begins at the least direct gap of 4.06 eV.", "The polarisations' onsets lie close together: their spread, from where one reaches 1 per μm to where all do, is 0.07 eV.", "Up to 11 eV, the mean ε₂, smoothed by 0.1 eV, has peaks of 4.6 at 6.9 eV, 4.3 at 8.1 eV and 4.2 at 9.4 eV.", "The remaining notes are on the crystal's structure and ground state.", "In its magnetic order, a distortion shifts atoms by up to 0.03 Å, which is averaged out in the structure that is given."]}, "run_times": {"this_property": ["HSE06 single point with band energies (32 atoms, 24 k-points, bands at 4 k-points, spin-polarised): 76 s on 16 vCPUs (AMD EPYC).", "r²SCAN+U single point with independent-particle optics (32 atoms, 90 k-points, 317 bands, k·p interpolation between the k-points, spin-polarised): 3.9 min on 16 vCPUs (AMD EPYC).", "r²SCAN+U single point with independent-particle optics (32 atoms, 90 k-points, 1 k-point for the optics, 128 empty bands, spin-polarised): 68 s on 16 vCPUs (AMD EPYC).", "Together these used 1.7 vCPU-hours."]}}